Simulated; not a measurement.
{"formula": "BaUMoO6", "space_group": "C2/c", "property": "electric field gradients and quadrupole couplings", "method": {"name": "r²SCAN+U (U = 1 eV on uranium and 2.7 eV on Mo)", "program": "dft", "known_error": "In our tests on 74 crystals, none a known magnet or with a U, 83 quadrupole couplings lay typically 10% from the measured ones, but small ones can be far off, and in four salts with nearly degenerate d orbitals Fe's Mössbauer splittings were mostly 1.6 to 3 times too large."}, "notes": ["The gradients are for atoms at rest. Vzz is the tensor's principal value of largest size. A coupling is the size of eQVzz/h, for the isotope's tabulated quadrupole moment Q (Stone, IAEA, INDC(NDS)-0833, 2021). A site's number counts its element's sites in the structure's order.", "Spin–orbit coupling is left out, which can move the gradients at and beside U. In our tests it moved some heavy elements' by next to nothing, and Bi's in Bi₂Se₃ by over half.", "The gradients are those of the magnetic state, whose order, uneven filling of the orbitals or slight distortion can give a site a gradient or an asymmetry that the structure's symmetry forbids. Where it makes a site's atoms differ, the largest is given. An NQR line leaves out the hyperfine field of that order, which would split it.", "The remaining notes are on the crystal's structure and ground state.", "The gap in r²SCAN+U may be too narrow, but a U on Mo or W can also open a gap in a crystal that is really a metal.", "r²SCAN+U can choose the wrong magnetic order, or give one to a crystal that really has none.", "With a U, an order of the d orbitals can distort a crystal far more than it really does."], "caution": "Some of these results are doubtful; see the notes after them.", "values": {"sites": {"Ba": {"Vzz_1e21_V_per_m2": -6.53, "asymmetry": 0.11, "isotope": "137Ba", "quadrupole_coupling_size_MHz": 37.3, "highest_NQR_line_MHz": 18.7}, "U": {"Vzz_1e21_V_per_m2": null}, "Mo": {"Vzz_1e21_V_per_m2": -9.92, "asymmetry": 0.07, "isotope": "95Mo", "quadrupole_coupling_size_MHz": 5.27, "highest_NQR_line_MHz": 1.58}, "O1": {"Vzz_1e21_V_per_m2": 2.17, "asymmetry": 0.98, "isotope": "17O", "quadrupole_coupling_size_MHz": 1.34, "highest_NQR_line_MHz": 0.357}, "O2": {"Vzz_1e21_V_per_m2": -2.37, "asymmetry": 0.94, "Vzz_axis": "at 75° to its shortest bond (to Mo)", "isotope": "17O", "quadrupole_coupling_size_MHz": 1.47, "highest_NQR_line_MHz": 0.391}, "O3": {"Vzz_1e21_V_per_m2": 3.24, "asymmetry": 0.65, "Vzz_axis": "at 64° to its shortest bond (to U)", "isotope": "17O", "quadrupole_coupling_size_MHz": 2.01, "highest_NQR_line_MHz": 0.562}}}, "structure": {"cell": {"a": 5.68, "b": 9.456, "c": 11.308, "beta": 91.5}, "sites": [["Ba", "4a", 0, 0, 0], ["U", "4e", 0, 0.3335, 0.25], ["Mo", "4e", 0, 0.6769, 0.25], ["O", "8f", 0.1267, 0.4973, 0.8455], ["O", "8f", 0.1828, 0.1937, 0.8511], ["O", "8f", 0.1899, 0.1879, 0.347]], "relaxed_in": "r²SCAN+U (U = 1 eV on uranium and 2.7 eV on Mo)", "starting_structure": "a calculated one from the Alexandria database"}, "ground_state": {"method": "r²SCAN+U", "program": "dft", "energy_above_hull_meV_per_atom": 126, "magnetic_order": "antiferromagnetic"}, "notes_on_the_results": {"notes": ["In 10²¹ V/m², Vzz comes out as +32.8 (asymmetry 0.30) at U. That isn't given as a value, since the f shell may be partly filled, and this calculation can't be relied on for which of its orbitals are filled.", "By Löwdin's projections, O1's p orbital along the axis of Vzz holds 1.57 electrons, and the two across it 1.62 each on average; O2's p orbital along the axis of Vzz holds 1.64 electrons, and the two across it 1.60 each on average; O3's p orbital along the axis of Vzz holds 1.56 electrons, and the two across it 1.62 each on average. These counts move charge from anions to cations, so they compare only between sites with like neighbours, and to about 0.03 electron. In our tests an imbalance of under 0.2 electron followed the gradient poorly.", "Where the asymmetry is near 1, Vzz's sign and axis say little.", "The remaining notes are on the crystal's structure and ground state.", "The crystal's relaxation began in space group P-31c with 18 atoms in the primitive cell, and didn't keep that symmetry.", "The electrons with a U may settle in several states, and this is the lowest that a search found in this cell.", "The ground state's band edges weren't searched for again with spin–orbit coupling, so its gap with that may be too wide."]}, "run_times": {"this_property": ["r²SCAN+U single point with electric field gradients (36 atoms, 64 k-points, spin-polarised): 3.0 min on 16 vCPUs (Intel Xeon).", "r²SCAN+U single point (36 atoms, 64 k-points, spin-polarised): 2.6 min on 16 vCPUs (Intel Xeon).", "Together these used 90 vCPU-minutes."]}}